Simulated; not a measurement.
{"formula": "AgInGeSe4", "space_group": "I-4", "property": "band gap under pressure", "method": {"name": "r²SCAN+rVV10, from cells of slightly less and more volume with the shape and atoms relaxed, at 0 K", "program": "dft", "known_error": "In our tests of r²SCAN on nine mostly stiff crystals without moments, the gap's dE/d ln V was on average 1.0 eV from the measured one and its dE/dP 7 meV per GPa, though a soft crystal's error per GPa can be many times that."}, "notes": ["The remaining notes are on the crystal's structure and ground state.", "r²SCAN+rVV10 puts Cu's and Ag's filled d levels too high, so such a compound's gap is typically 0.6 to 1.1 eV too narrow, and can close."], "caution": "The crystal's structure or ground state is in some doubt; see the notes after the results.", "structure": {"cell": {"a": 6.02, "c": 10.547}, "sites": [["Ag", "2a", 0, 0, 0], ["In", "2b", 0, 0, 0.5], ["Ge", "2c", 0, 0.5, 0.25], ["Se", "8g", 0.2435, 0.2524, 0.356]], "relaxed_in": "r²SCAN+rVV10", "starting_structure": "a calculated one from the Alexandria database"}, "values": {"gap_slope_with_pressure_meV_per_GPa": -33.9, "gap_slope_with_log_volume_eV": 1.09, "least_direct_gap_slope_with_log_volume_eV": 1.09, "hydrostatic_bulk_modulus_GPa": 32.0}, "ground_state": {"method": "r²SCAN+rVV10", "program": "dft", "energy_above_hull_meV_per_atom": 19, "band_gap_eV": 1.45, "magnetic_order": "none"}, "notes_on_the_results": {"notes": ["With 2% less and more volume (steps of 0.02 in ln V), and the shape and atoms relaxed, the pressure changes by +0.67 and −0.61 GPa, which is a bulk modulus of 32.0 GPa. Each 1% of volume changes a by 0.45% and c by 0.09%.", "The r²SCAN+rVV10 gap changes by −25 meV when squeezed and by +19 meV when stretched, so dE/d ln V is 1.09 eV and dE/dP is −33.9 meV per GPa.", "The gap stays direct, so the least direct gap has nearly the same slope.", "The remaining notes are on the crystal's structure and ground state.", "The crystal lies 19 meV per atom above another structure of this formula, one from the Materials Project in space group I-4 too but with its atoms arranged differently."]}, "run_times": {"this_property": ["r²SCAN+rVV10 relaxation in a fixed cell, 5 runs (7 atoms, 200 k-points): from 9 s (2 steps) to 16 s (4 steps) on 16 vCPUs (AMD EPYC), summing to 59 s.", "r²SCAN+rVV10 single point with band energies, 3 runs (7 atoms, 4×4×4 k-mesh, bands at 44 k-points): 13 to 15 s each on 4 vCPUs (AMD EPYC), summing to 42 s.", "Together these used 19 vCPU-minutes."]}}